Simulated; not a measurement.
{"formula": "C18H14AuCl2PSe", "space_group": "P-1", "property": "Bader charges", "method": {"name": "r²SCAN+rVV10, with Bader's analysis of the density", "program": "our DFT code", "known_error": "In our tests on over 100 crystals, our DFT code's and VASP's mean charges of an element differed by 0.01 e in the median, and by about 0.3 e at most, in perchlorates, where our DFT code's match a calculation with all the electrons."}, "notes": ["Sites are numbered by element in the order of the structure's list, and are given only where an element's atoms differ by 0.05 e or more.", "A Bader charge is not an oxidation state: in a salt it's usually smaller, and in an alloy it also counts how the atoms share the space.", "Our own script averages the atoms' charges, and gives any maximum of the density on a bond between two like atoms of a non-metal or metalloid to those atoms.", "The values leave out spin–orbit coupling.", "The remaining notes are on the crystal's structure and ground state.", "In a crystal of molecules, the gap in r²SCAN+rVV10 was typically 35 to 45% narrower than by G₀W₀ in our tests."], "structure": {"cell": {"a": 7.923, "b": 9.183, "c": 12.477, "alpha": 80.19, "beta": 76.78, "gamma": 88.57}, "sites": [["Au", "2i", 0.1471, 0.1417, 0.3145], ["C", "2i", 0.1134, 0.337, 0.8878], ["C", "2i", 0.1228, 0.2737, 0.7925], ["C", "2i", 0.1141, 0.8111, 0.3371], ["C", "2i", 0.1262, 0.6627, 0.3836], ["C", "2i", 0.1655, 0.9258, 0.3853], ["C", "2i", 0.1892, 0.6268, 0.4795], ["C", "2i", 0.2089, 0.8655, 0.0906], ["C", "2i", 0.2295, 0.887, 0.481], ["C", "2i", 0.2386, 0.4399, 0.8885], ["C", "2i", 0.238, 0.9907, 0.0078], ["C", "2i", 0.2404, 0.7388, 0.5277], ["C", "2i", 0.2589, 0.3121, 0.6984], ["C", "2i", 0.3107, 0.7401, 0.0783], ["C", "2i", 0.3658, 0.9896, 0.9109], ["C", "2i", 0.3724, 0.4798, 0.7947], ["C", "2i", 0.3825, 0.4155, 0.7], ["C", "2i", 0.4369, 0.7397, 0.9808], ["C", "2i", 0.4626, 0.8634, 0.897], ["P", "2i", 0.0353, 0.8592, 0.2129], ["H", "2i", 0.0088, 0.3078, 0.9611], ["H", "2i", 0.0871, 0.5757, 0.3449], ["H", "2i", 0.1618, 0.0887, 0.02], ["H", "2i", 0.198, 0.5117, 0.5157], ["H", "2i", 0.2295, 0.4888, 0.9627], ["H", "2i", 0.2673, 0.2619, 0.6245], ["H", "2i", 0.2712, 0.9715, 0.5202], ["H", "2i", 0.2895, 0.7119, 0.603], ["H", "2i", 0.2903, 0.6432, 0.1434], ["H", "2i", 0.39, 0.0874, 0.8469], ["H", "2i", 0.4699, 0.5611, 0.7938], ["H", "2i", 0.4405, 0.1388, 0.1796], ["H", "2i", 0.4876, 0.4467, 0.6274], ["H", "2i", 0.5174, 0.6437, 0.9699], ["Se", "2i", 0.0749, 0.9209, 0.7763], ["Cl", "2i", 0.1317, 0.3844, 0.2124], ["Cl", "2i", 0.3492, 0.2267, 0.4018]], "relaxed_in": "r²SCAN+rVV10", "starting_structure": "a measured one from the Crystallography Open Database"}, "values": {"mean_charges_e": {"Au": 0.54, "C": -0.15, "P": 2.23, "H": 0.08, "Se": -0.14, "Cl": -0.52}, "charges_of_unlike_sites_e": {"C1": -0.02, "C2": -0.73, "C3": -0.73, "C4": -0.04, "C5": -0.12, "C6": -0.02, "C7": -0.72, "C8": -0.01, "C9": -0.01, "C10": -0.03, "C11": -0.04, "C12": -0.04, "C13": -0.04, "C14": -0.02, "C15": -0.04, "C16": -0.02, "C17": -0.02, "C18": -0.03, "Cl1": -0.56, "Cl2": -0.49}, "mean_basin_volumes_Å3": {"Au": 21.3, "C": 11.5, "P": 8.3, "H": 6.4, "Se": 31.7, "Cl": 33.1}}, "ground_state": {"method": "r²SCAN+rVV10", "program": "our DFT code", "energy_above_hull_meV_per_atom": 175, "magnetic_order": "none"}, "notes_on_the_results": {"notes": ["The basins leave out 2% of the cell, where the density is under 0.001 electrons per bohr³."]}, "run_times": {"this_property": ["Our DFT code, r²SCAN+rVV10 single point with Bader charges (74 atoms, 48 k-points): 77 s on 16 vCPUs (Intel Xeon)."]}}